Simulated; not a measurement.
{"formula": "SiO2", "space_group": "P3_221", "property": "a dopant's or impurity's charge states, levels and formation energy", "of": {"defect": "interstitial Fe"}, "series": ["Guests between the atoms in SiO2 (P3_221)", "Fe between the atoms in different crystals"], "results": {"r²SCAN": {"method": {"name": "r²SCAN supercell at one k-point, searched from several starting structures in PBEsol, corrected for its size, and set against HSE06's band edges", "program": "VASP 6.6.1 for the supercells and the alignment of the band edges, and our DFT code for the host's permittivities, gap in HSE06 and competing phases, with our own scripts for the search, the relaxations and the size correction", "known_error": "As it's run here, against 10 measured levels of interstitials (all in Si or Ge), this method was 0.08 eV off on average, or 7% of the gap (18% at worst), where guessing mid-gap is 27% off. Any that it didn't find in the gap (2) count as at its edge. That passed our mark. The tests of the method as it's run here weren't blind: the calculation, and our rules for which values count, were refined after results on those cases had been seen, though nothing was fitted to them. Formation energies were checked only for 8 interstitial 3d metals in Si, and were 0.43 eV (16%) from measured ones on average, and mostly too low.", "formation_energies": "They are VASP's, all lowered by 0.09 eV, which is our DFT code's difference from it on single points at a charge of +1, each with its own elements. That is because VASP's PAW files here are lighter. At a charge of +3 the shifted energy still lies about 0.15 eV above our DFT code's."}, "values": {"host_band_gap_in_HSE06_eV": 7.79, "stable_charges": [3, 2, 1, 0, -1, -2], "transition_levels": [{"charges": "+3/+2", "above_valence_band_eV": 0.08, "below_conduction_band_eV": 7.72}, {"charges": "+2/+1", "above_valence_band_eV": 3.48, "below_conduction_band_eV": 4.31}, {"charges": "+1/0", "above_valence_band_eV": 6.13, "below_conduction_band_eV": 1.66}, {"charges": "0/-1", "above_valence_band_eV": 6.33, "below_conduction_band_eV": 1.46}, {"charges": "-1/-2", "above_valence_band_eV": 6.82, "below_conduction_band_eV": 0.98}], "formation_energy_with_fermi_level_at_valence_band_top_eV": {"+3": -4.45, "+2": -4.37, "+1": -0.89, "0": 5.24, "-1": 11.57, "-2": 18.39, "-3": 26.41, "-4": 34.9}, "formation_energy_with_fermi_level_in_mid_gap_eV": 3.01, "growth_for_these_energies": {"favours_the_defect": "most", "chemical_potentials_from_elements_at_0_K_eV": {"Fe": 0.0}, "in_equilibrium_with": ["elemental Fe"]}, "unpaired_electrons": {"+3": 5, "+2": 4, "+1": 3, "0": 2, "-1": 3, "-2": 2}, "capture_of_a_carrier": {"charge_before": 2, "captures": "electron", "zero_phonon_line_eV": 4.31, "relaxation_energy_eV": 1.13, "mean_phonon_energy_meV": null, "huang_rhys_factor": null, "classical_barrier_to_nonradiative_capture_eV": null, "emission_peak_if_radiative_eV": 3.18, "emission_width_at_300_K_eV": null}, "further_charges_may_be_stable": true}, "bader_charges": {"method": "Bader's partition of r²SCAN's density in our DFT code, on VASP's structures and spins, in units of e. They are usually much smaller than formal charges.", "by_the_cell's_charge": {"+3": {"guest": 1.9, "nearest_neighbours": [{"element": "O", "count": 6, "mean_charge": -1.59, "in_the_perfect_crystal": -1.68}]}, "+2": {"guest": 1.48, "nearest_neighbours": [{"element": "O", "count": 5, "mean_charge": -1.64, "in_the_perfect_crystal": -1.68}]}, "+1": {"guest": 0.85, "nearest_neighbours": [{"element": "O", "count": 4, "mean_charge": -1.67, "in_the_perfect_crystal": -1.68}]}, "0": {"guest": 0.41, "nearest_neighbours": [{"element": "Si", "count": 1, "mean_charge": 2.92, "in_the_perfect_crystal": 3.37}, {"element": "O", "count": 2, "mean_charge": -1.63, "in_the_perfect_crystal": -1.68}]}, "−1": {"guest": 0.41, "nearest_neighbours": [{"element": "Si", "count": 2, "mean_charge": 2.74, "in_the_perfect_crystal": 3.37}, {"element": "O", "count": 3, "mean_charge": -1.66, "in_the_perfect_crystal": -1.68}]}, "−2": {"guest": 0.22, "nearest_neighbours": [{"element": "Si", "count": 2, "mean_charge": 2.39, "in_the_perfect_crystal": 3.37}, {"element": "O", "count": 2, "mean_charge": -1.64, "in_the_perfect_crystal": -1.68}]}}}, "second_code": {"method": "Our DFT code repeated the stable states in r²SCAN as single points on VASP's structures and spins, with its own PAW files and its own energies of the elements. It then searched each for a lower electronic state, with the spin free and the atoms held. The structures, the band edges, any change in a larger supercell and any hydrogen-like estimate are taken from the first calculation, so those aren't checked.", "levels_above_valence_band": {"(+3/+2)": {"VASP_eV": 0.08, "dft_eV": 0.15, "difference_as_percent_of_the_gap": 1.0}, "(+2/+1)": {"VASP_eV": 3.48, "dft_eV": 3.55, "difference_as_percent_of_the_gap": 0.8}, "(+1/0)": {"VASP_eV": 6.13, "dft_eV": 6.13, "difference_as_percent_of_the_gap": 0.0}, "(0/−1)": {"VASP_eV": 6.33, "dft_eV": 6.34, "difference_as_percent_of_the_gap": 0.1}, "(−1/−2)": {"VASP_eV": 6.82, "dft_eV": 6.83, "difference_as_percent_of_the_gap": 0.1}}, "formation_energy_from_the_elements_in_mid_gap": {"VASP_eV": 3.1, "dft_eV": 3.0, "difference_as_percent": -2.9}, "search_by_charge": {"+3": "It found no state more than 0.05 eV lower.", "+2": "It found no state more than 0.05 eV lower.", "+1": "It found no state more than 0.05 eV lower.", "0": "It found no state more than 0.05 eV lower.", "−1": "It found no state more than 0.05 eV lower.", "−2": "It found no state more than 0.05 eV lower."}}}, "HSE06": {"method": {"name": "HSE06 supercell at one k-point, with the atoms relaxed from where r²SCAN left them after a search in PBEsol, and also from where the other hybrid did, and corrected for its size", "program": "Our DFT code, after the semilocal runs in VASP 6.6.1, with our own scripts for the search, the relaxations and the size correction", "known_error": "As it's run here, against 9 measured levels of interstitials (all in Si or Ge), this method was 0.13 eV off on average, or 12% of the gap (28% at worst), where guessing mid-gap is 26% off. Any that it didn't find in the gap (2) count as at its edge. That missed our pass mark, since it lacked over a fifth of the levels. It gave no value for 1 more. The tests of the method as it's run here weren't blind: the calculation, and our rules for which values count, were refined after results on those cases had been seen, though nothing was fitted to them."}, "values": {"host_band_gap_eV": 7.82, "stable_charges": [2, 1, -1, -2], "transition_levels": [{"charges": "+2/+1", "above_valence_band_eV": 3.77, "below_conduction_band_eV": 4.05}, {"charges": "+1/-1", "above_valence_band_eV": 6.34, "below_conduction_band_eV": 1.48}, {"charges": "-1/-2", "above_valence_band_eV": 7.03, "below_conduction_band_eV": 0.79}], "capture_of_a_carrier": {"charge_before": 2, "captures": "electron", "zero_phonon_line_eV": 4.05, "relaxation_energy_eV": 1.16, "mean_phonon_energy_meV": null, "huang_rhys_factor": null, "classical_barrier_to_nonradiative_capture_eV": null, "emission_peak_if_radiative_eV": 2.89, "emission_width_at_300_K_eV": null}}}, "DD-RSH-CAM": {"method": {"name": "DD-RSH-CAM supercell at one k-point, with the atoms relaxed from where r²SCAN left them after a search in PBEsol, and also from where the other hybrid did, and corrected for its size", "program": "Our DFT code, after the semilocal runs in VASP 6.6.1, with our own scripts for the search, the relaxations and the size correction", "known_error": "As it's run here, against 9 measured levels of interstitials (all in Si or Ge), this method was 0.23 eV off on average, or 20% of the gap (54% at worst), and mostly too high, where guessing mid-gap is 26% off. Any that it didn't find in the gap (2) count as at its edge. That missed our pass mark, since it lacked over a fifth of the levels. It gave no value for 1 more. The tests of the method as it's run here weren't blind: the calculation, and our rules for which values count, were refined after results on those cases had been seen, though nothing was fitted to them."}, "values": {"host_band_gap_eV": 10.96, "stable_charges": [3, 2, 1, 0, -2], "further_charges_may_be_stable": true, "transition_levels": [{"charges": "+3/+2", "above_valence_band_eV": 1.73, "below_conduction_band_eV": 9.24}, {"charges": "+2/+1", "above_valence_band_eV": 6.85, "below_conduction_band_eV": 4.11}, {"charges": "+1/0", "above_valence_band_eV": 8.4, "below_conduction_band_eV": 2.56}, {"charges": "0/-2", "above_valence_band_eV": 9.03, "below_conduction_band_eV": 1.93}], "capture_of_a_carrier": {"charge_before": 1, "captures": "hole", "zero_phonon_line_eV": 6.85, "relaxation_energy_eV": 1.17, "mean_phonon_energy_meV": 90, "huang_rhys_factor": null, "classical_barrier_to_nonradiative_capture_eV": 6.91, "emission_peak_if_radiative_eV": 5.68, "emission_width_at_300_K_eV": 0.79}}}}, "formation_energy_from_the_elements_in_mid_gap": {"about": "The guest comes from its element at 0 K, and any atom that it replaces returns to its own, so no compound limits their chemical potentials. The Fermi level is in the middle of HSE06's gap, and each method has its own lowest charge there. The elements have r²SCAN's structures and magnetic orders in each method, but for weak moments and moves worth under 0.05 eV, and any change that r²SCAN found in a larger supercell is added in each. Unless it's noted otherwise, the r²SCAN and rev-vdW-DF2 values are VASP's, shifted by our DFT code's difference from it on single points in r²SCAN. The HSE06 value comes from the same code and supercells as its levels, with no dispersion forces. The rev-vdW-DF2 value comes from single points in VASP on r²SCAN's structures and spins, at each charge within 0.5 eV of the lowest in r²SCAN. HSE06's and rev-vdW-DF2's formation energies haven't been checked against measurements. HSE06's value rests on elemental Fe, and a hybrid is poorly suited to a magnetic metal.", "r²SCAN": {"program": "VASP, shifted towards our DFT code", "charge": 1, "energy_eV": 3.0}, "HSE06": {"program": "our DFT code", "charge": 1, "energy_eV": 2.36, "by_charge_with_fermi_level_at_valence_band_top_eV": {"+2": -5.32, "+1": -1.55, "−1": 11.13, "−2": 18.16}}, "rev-vdW-DF2": {"program": "VASP, shifted towards our DFT code", "charge": 1, "energy_eV": 3.33}, "agreement": {"on_the_sign": "they agree", "spread_eV": 0.97, "spread_as_percent_of_the_mean_size": 33}}, "explaining_quantities": {"about": "These are for the first supercell, and the charges that came out stable, except those whose energy is only an estimate. Each functional relaxes from the last one's structure, and stops once it's predicted to gain under 8 meV more (16 in r²SCAN, after its first step), so distances may be a few hundredths of an Å off its own minimum, or still the last one's. One k-point can split bonds that should be equal, by as much as 6% for a soft centre in a narrow gap, and so a splitting of that size doesn't show a real distortion. A guest's move off its site may be false too. Orbitals are Kohn–Sham ones at the supercell's one k-point, which misses the band edges, and count from that functional's own valence-band top with no correction for the cell's charge, so they aren't transition levels. The nearest atoms needn't all be bonded.", "host_band_edges_on_r²SCAN's_structure_with_the_mean_potentials_aligned": {"r²SCAN": {"valence_band_top_eV": 0.0, "conduction_band_bottom_eV": 6.6}, "HSE06": {"valence_band_top_eV": -0.89, "conduction_band_bottom_eV": 6.9}}, "host_static_permittivity_in_r²SCAN_principal_values": [4.4, 4.4, 4.6], "r²SCAN": {"moments_and_shares": "within VASP's atomic spheres", "by_charge": {"+3": {"nearest_atoms_Å": {"O": [1.99, 1.99, 2.12, 2.14, 2.17, 2.21]}, "largest_move_of_a_host_atom_Å": 0.61, "the_cell's_moment_μB": 5, "moment_on_the_guest_μB": 4.12, "highest_filled_orbital": {"eV": -0.12, "percent_on_the_guest": 0}, "lowest_empty_orbital": {"eV": 0.46, "percent_on_the_guest": 90}}, "+2": {"nearest_atoms_Å": {"O": [2.01, 2.01, 2.19, 2.27, 2.29]}, "largest_move_of_a_host_atom_Å": 0.34, "the_cell's_moment_μB": 4, "moment_on_the_guest_μB": 3.65, "highest_filled_orbital": {"eV": 1.77, "percent_on_the_guest": 96}, "lowest_empty_orbital": {"eV": 3.05, "percent_on_the_guest": 95}}, "+1": {"nearest_atoms_Å": {"O": [2.11, 2.11, 2.11, 2.11]}, "largest_move_of_a_host_atom_Å": 0.27, "the_cell's_moment_μB": 3, "moment_on_the_guest_μB": 2.87, "highest_filled_orbital": {"eV": 4.52, "percent_on_the_guest": 97}, "lowest_empty_orbital": {"eV": 6.56, "percent_on_the_guest": 26}}, "0": {"nearest_atoms_Å": {"O": [1.89, 2.08, 2.34], "Si": [2.25]}, "largest_move_of_a_host_atom_Å": 0.57, "the_cell's_moment_μB": 2, "moment_on_the_guest_μB": 2.26, "highest_filled_orbital": {"eV": 4.58, "percent_on_the_guest": 93}, "lowest_empty_orbital": {"eV": 6.21, "percent_on_the_guest": 49}}, "-1": {"nearest_atoms_Å": {"O": [2.06, 2.15, 2.43], "Si": [2.23, 2.47]}, "largest_move_of_a_host_atom_Å": 1.31, "the_cell's_moment_μB": 3, "moment_on_the_guest_μB": 2.85, "highest_filled_orbital": {"eV": 4.23, "percent_on_the_guest": 94}, "lowest_empty_orbital": {"eV": 6.36, "percent_on_the_guest": 95}}}}, "HSE06": {"moments_and_shares": "Hirshfeld's and Voronoi's, in our DFT code", "by_charge": {"+2": {"nearest_atoms_Å": {"O": [2.0, 2.01, 2.19, 2.26, 2.31]}, "largest_move_of_a_host_atom_Å": 0.35, "the_cell's_moment_μB": 4, "moment_on_the_guest_μB": 3.67, "highest_filled_orbital": {"eV": 1.05, "percent_on_the_guest": 90}, "lowest_empty_orbital": {"eV": 5.49, "percent_on_the_guest": 85}}, "+1": {"nearest_atoms_Å": {"O": [2.11, 2.11, 2.11, 2.11]}, "largest_move_of_a_host_atom_Å": 0.26, "the_cell's_moment_μB": 3, "moment_on_the_guest_μB": 2.85, "highest_filled_orbital": {"eV": 4.49, "percent_on_the_guest": 87}, "lowest_empty_orbital": {"eV": 7.85, "percent_on_the_guest": 12}}, "-1": {"nearest_atoms_Å": {"O": [2.07, 2.15, 2.43], "Si": [2.21, 2.48]}, "largest_move_of_a_host_atom_Å": 1.32, "the_cell's_moment_μB": 3, "moment_on_the_guest_μB": 2.9, "highest_filled_orbital": {"eV": 4.19, "percent_on_the_guest": 34}, "lowest_empty_orbital": {"eV": 8.09, "percent_on_the_guest": 29}}}}, "DD-RSH-CAM": {"moments_and_shares": "Hirshfeld's and Voronoi's, in our DFT code", "by_charge": {"+4": {"is_settled": false, "nearest_atoms_Å": {"O": [2.0, 2.0, 2.06, 2.06, 2.1, 2.11]}, "largest_move_of_a_host_atom_Å": 0.59, "the_cell's_moment_μB": 4, "moment_on_the_guest_μB": 4.5, "highest_filled_orbital": {"eV": 0.21, "percent_on_the_guest": 0}, "lowest_empty_orbital": {"eV": 5.51, "percent_on_the_guest": 0}}, "+3": {"nearest_atoms_Å": {"O": [1.96, 1.96, 2.13, 2.14, 2.14, 2.15]}, "largest_move_of_a_host_atom_Å": 0.62, "the_cell's_moment_μB": 5, "moment_on_the_guest_μB": 4.52, "highest_filled_orbital": {"eV": -0.1, "percent_on_the_guest": 0}, "lowest_empty_orbital": {"eV": 6.88, "percent_on_the_guest": 88}}, "+2": {"nearest_atoms_Å": {"O": [2.01, 2.01, 2.21, 2.28, 2.3, 2.45]}, "largest_move_of_a_host_atom_Å": 0.36, "the_cell's_moment_μB": 4, "moment_on_the_guest_μB": 3.76, "highest_filled_orbital": {"eV": 0.23, "percent_on_the_guest": 84}, "lowest_empty_orbital": {"eV": 10.44, "percent_on_the_guest": 35}}, "+1": {"nearest_atoms_Å": {"O": [2.11, 2.11, 2.12, 2.12]}, "largest_move_of_a_host_atom_Å": 0.25, "the_cell's_moment_μB": 3, "moment_on_the_guest_μB": 2.91, "highest_filled_orbital": {"eV": 5.15, "percent_on_the_guest": 86}, "lowest_empty_orbital": {"eV": 11.0, "percent_on_the_guest": 11}}, "0": {"nearest_atoms_Å": {"O": [2.11, 2.13, 2.28, 2.32], "Si": [2.4]}, "largest_move_of_a_host_atom_Å": 0.92, "the_cell's_moment_μB": 4, "moment_on_the_guest_μB": 3.76, "highest_filled_orbital": {"eV": 5.31, "percent_on_the_guest": 29}, "lowest_empty_orbital": {"eV": 11.15, "percent_on_the_guest": 20}}}}}, "structure": {"host": {"relaxed_in": "r²SCAN", "relaxed_by": "our DFT code", "cell": {"a": 4.92, "c": 5.416}, "sites": [["Si", "3a", 0.4689, 0, "2/3"], ["O", "6c", 0.1439, 0.7308, 0.5489]], "starting_structure": "a measured one from the Crystallography Open Database"}, "defect_in_r²SCAN": {"supercell_vectors_Å": [[-4.92, -8.521, 0.0], [-9.839, 0.0, 0.0], [0.0, 0.0, -10.832]], "the_16_nearest_atoms_from_the_guest_by_charge_Å": {"+3": [["O", 1.56, -1.21, 0.23], ["O", -1.83, 0.73, -0.29], ["O", 1.32, 0.94, 1.36], ["O", 0.16, 1.62, -1.38], ["O", -1.32, -0.67, 1.59], ["O", 0.06, -1.49, -1.63], ["Si", 2.58, -0.11, 0.99], ["Si", -1.38, 2.17, -1.03], ["Si", -2.73, -0.05, 0.91], ["Si", 1.31, -2.39, -0.95], ["Si", -1.0, -2.02, 2.61], ["Si", -1.27, -1.89, -2.64], ["O", -1.35, 3.26, 0.13], ["O", 3.51, 0.49, -0.14], ["Si", 1.23, 2.13, 2.61], ["Si", 1.23, 2.13, -2.64]], "+2": [["O", 0.2, 2.0, 0.09], ["O", 0.27, -1.95, -0.42], ["O", -1.57, 0.76, 1.32], ["O", 1.25, -0.95, 1.64], ["O", -1.52, -0.64, -1.59], ["O", 1.25, 1.08, -2.01], ["Si", -1.23, -2.19, -1.13], ["Si", -1.26, 2.31, 0.83], ["Si", 1.36, -2.37, 0.78], ["Si", 1.32, 2.43, -1.09], ["Si", 2.22, 0.11, 2.51], ["O", -2.21, -2.63, 0.05], ["O", 3.2, 0.7, 1.37], ["O", 1.23, 1.24, 3.09], ["Si", 2.21, -0.01, -2.81], ["Si", -2.56, 0.09, 2.5]], "+1": [["O", 1.69, -1.06, -0.67], ["O", 1.68, 1.1, 0.64], ["O", -1.69, -0.63, 1.09], ["O", -1.66, 0.68, -1.11], ["Si", -2.72, 0.03, -0.02], ["Si", 2.73, 0.02, -0.02], ["Si", -1.06, -1.99, 1.8], ["O", 0.41, -1.65, 2.38], ["Si", -1.04, 2.03, -1.84], ["O", 0.44, 1.69, -2.4], ["Si", 1.51, 2.26, 1.8], ["Si", 1.52, -2.23, -1.83], ["O", -0.99, -3.1, 0.63], ["O", -0.98, 3.17, -0.7], ["O", 0.48, 1.72, 2.91], ["O", 0.5, -1.69, -2.95]], "0": [["O", 0.23, 1.69, 0.83], ["O", 0.11, -2.08, 0.02], ["Si", 1.18, 1.75, -0.77], ["O", -1.69, -0.97, -1.31], ["Si", -1.35, 1.78, 1.24], ["O", -1.83, 0.33, 1.81], ["Si", -1.33, -2.44, -0.69], ["O", 1.57, 1.06, -2.25], ["O", 1.34, -1.57, 2.32], ["Si", 1.21, -2.64, 1.12], ["O", -2.29, 2.25, 0.01], ["O", 2.65, 2.09, -0.09], ["O", 0.59, 3.2, -1.27], ["Si", 2.31, -0.3, -2.64], ["O", 3.15, -0.94, -1.41], ["O", 3.16, 0.23, 1.76]], "-1": [["O", -0.19, 1.59, 1.29], ["O", -0.35, -2.02, 0.65], ["Si", 0.85, 2.01, -0.45], ["O", -2.14, -0.89, -0.72], ["Si", 1.66, 0.05, -1.83], ["O", 2.65, -0.75, -0.7], ["O", 0.7, -1.04, -2.65], ["Si", -1.78, -2.34, -0.08], ["O", 1.48, 1.74, -2.02], ["Si", -1.66, 1.8, 1.86], ["Si", 0.74, -2.5, 1.79], ["O", -2.2, 0.36, 2.41], ["O", 0.83, -1.34, 2.9], ["O", 2.2, 2.43, 0.44], ["O", 2.59, 0.49, 2.28], ["O", 0.06, 3.45, -0.67]], "-2": [["O", -0.88, -1.6, -0.6], ["Si", -0.05, 2.11, -0.53], ["Si", -1.83, 0.1, 1.19], ["O", 2.06, -0.74, 0.24], ["O", -1.05, -0.46, 2.6], ["O", 1.14, -2.13, -1.84], ["Si", 2.14, -2.18, -0.62], ["O", -2.87, -1.07, 0.73], ["O", 1.41, 2.53, -1.25], ["O", 2.19, 1.32, 1.87], ["Si", -0.52, -2.22, -2.27], ["O", -0.81, -0.76, -3.04], ["Si", 3.08, 0.24, 1.08], ["O", -1.12, 2.6, -1.72], ["Si", -2.52, -2.15, -0.58], ["O", -0.19, 3.32, 0.6]]}}}, "notes": {"on all the methods": ["Charges from +4 to −4 were calculated, in a supercell of 72 atoms whose images lie 9.8 Å apart. There, at one mean-value k-point, away from Γ, VASP relaxed 168 defect structures with PBEsol, and then, with r²SCAN, the best at each charge that the defect held. A relaxation stops, often at its first step in the second functional, once it is predicted to gain under 4 meV more in the first or 8 meV in the second (16 after its first step), and that gain is counted. One that runs out of steps may have up to 50 meV left. The size correction (after Kumagai and Oba) uses a static permittivity of 4.4 to 4.6 by axis. Of the structures in PBEsol, 64 began from random places, at charges of +3, +2, +1, 0, −1 and −3, and one of these came to no usable end. Where PBEsol left other forms near the best there, the lowest few were relaxed in r²SCAN too. Last, ten in PBEsol began from the best structure of a nearby charge, which led to a lower state at a charge of −2. That stage, with its finds carried to nearby charges, lowered the first supercell's own state by 0.17 eV at +3, 0.22 eV at +2, 0.30 eV at +1, 0.34 eV at 0, 1.63 eV at −2, 1.08 eV at −3 and 1.97 eV at −4.", "With r²SCAN, VASP also ran the states that are stable or nearly so in a larger supercell, of 162 atoms whose images lie 13.8 Å apart, but not every run there finished and came to rest. So they all keep the first cell's energies.", "Only its likeliest places and some random ones were calculated, so a lower one may have been missed.", "A guest that takes a host atom's site, and leaves that atom between the others, can count as this defect too, but the search often misses such forms. The values aren't compared with those of the two as separate defects, which may cost less.", "Only the nearest neighbours are listed, so longer bonds may be left out.", "Every value leaves out spin–orbit coupling, which in r²SCAN hardly changes the host's gap.", "The host was relaxed with its symmetry kept. On a coarser k-mesh that both codes took, VASP's gap with the supercell's PAW files differs from our DFT code's in HSE06 by −0.005 eV (−0.1%), and in DD-RSH-CAM by −0.001 eV (+0.0%).", "DD-RSH-CAM's share of exact exchange comes from the electronic permittivity in r²SCAN, and wasn't made self-consistent. Fitted to the screening in the random-phase approximation on r²SCAN's bands, its inverse range is 1.42 Å⁻¹.", "The search can still miss a lower structure. In 91 settled defects of a random sample, twelve further random starting structures at each charge that they held lowered the least energy at some Fermi level by over 0.1 eV in 11, in r²SCAN's first supercell. The median of those falls was 0.4 eV (17% of the gap), and the largest 1.9 eV. Counting unstable charges too, 27 of 424 states fell by over 0.1 eV. This record's values include no such further random structures.", "At a charge of +3, +2, +1 and 0, the search's last stage replaced its earlier state, for a gain of under 0.5 eV. That earlier state could still be the lower in a larger supercell or a hybrid.", "To scale any error here, 0.1 eV is 1.3% of this crystal's gap in HSE06. The tests and other runs of ours that the methods' notes cite mostly used earlier builds of the programs."], "on r²SCAN": ["That may not have been run or counted in r²SCAN, so its energy there may be too high, and a level wrong or missing.", "Aligned by the mean electrostatic potential, HSE06's valence-band top lies 0.89 eV below r²SCAN's, and its conduction-band bottom 0.30 eV above r²SCAN's, whose gap is 6.60 eV with the supercell's settings. Unless it is said below, a deep level stays put while those edges move, so its depth changes by that edge's shift.", "At a charge of +2, with four unpaired electrons and 94% of the atoms' spin on one Fe, it has 5 O at 2.01 to 2.29 Å. At a charge of +1, with three unpaired electrons and 97% of the atoms' spin on one Fe, it has 4 O at 2.11 Å. At a charge of +3, with five unpaired electrons and 85% of the atoms' spin on one Fe, it has 6 O at 1.99 to 2.21 Å. At a charge of 0, with two unpaired electrons and 92% of the atoms' spin on one Fe, it has 2 O at 1.89 to 2.08 Å and 1 Si at 2.25 Å.", "At a charge of +2 the defect can capture an electron from the conduction-band bottom, which frees 4.31 eV. The atoms then move, by 6.9 amu^½ Å in mass-weighted distance, and give 1.13 eV to phonons, so the emission peaks at 3.18 eV. Of that relaxation, 0.37 eV is the correction for the cell's size, mostly for the ions' polarisation beyond it. The motion and its forces are only those within the cell. Any error in HSE06's gap passes into these energies. So this capture's relaxation probably includes a step from one well to another, which one pair of parabolas doesn't describe, and no phonon energy, Huang–Rhys factor, barrier or width is given. This isn't the light of a transition within Fe's own d or f shells, which wasn't calculated. In our tests of an earlier version of this method in GaN, emission peaks were 0.15 to 0.9 eV too low, or 4 to 26% of its gap.", "At a charge of −4 at least one starting structure didn't settle, or moved atoms too far out for this cell, and is left out. Where Fe has a partly filled d or f shell, its levels are less sure, since r²SCAN misplaces such a shell. At a charge of −2 even the tetrahedra far from the defect turn, though they keep their bonds, so the energy there depends more than usual on the cell's size. That near the valence-band top, and at so high a charge, (+3/+2) may not lie in the gap at all, given the error of the correction for the cell's size.", "No formation energy is given at a charge of +4, where the spin that lay lowest in PBEsol had some of its charge in a band, so that the one that was kept may be an excited state.", "With the Fermi level less than 2.19 eV above the valence-band top its energy is below zero, so it would form until it had pushed the Fermi level back.", "The size correction reaches 5.1 eV, so the energy at a charge of +3, +2, −3 and −4 is less sure. The level (+3/+2) lies inside r²SCAN's own valence band, and would leave the gap if it moved with that edge to HSE06's. By this method, the last hole at a charge of +3 is bound hardly more deeply, if at all, than one that traps itself in the perfect crystal, which gains 0.68 eV with its self-interaction avoided. So it may belong or pass to the host, and that charge may not be stable. The charge 0 is stable by only 0.10 eV, which is within this method's error, so it may not be stable at all. Its structure at a charge of −2 isn't described here, and may differ by bonds that are broken or made. HSE06 often makes so wide a gap too narrow, by a few tenths of an eV or, in the widest, by over 2 eV, so levels may lie further from one edge or both than is given, and one just inside the true gap may be missed. The edges' error also passes into the formation energies of charged states, and of those with a shallow or localised carrier.", "The chemical potentials rest on energies at 0 K in r²SCAN, by our DFT code, of the elements, the host and any competing phases, each relaxed within its symmetry and searched for lower magnetic states in small cells. Those phases were picked from lists of known and predicted crystals by earlier calculations and learned potentials' estimates, so one may have been missed. Unmeasured cells that seem to be only the host with a little of the guest weren't counted."], "on HSE06": ["Our DFT code then relaxed the perfect cell and 15 of the defect's structures in HSE06, on the same lattice. The perfect cell's atoms moved by up to 0.01 Å, which gained 0.03 eV, and the defect's structures were given the same moves beforehand. The valence-band top and the gap of 7.82 eV are HSE06's by our DFT code for the crystal's own cell, whose atoms were relaxed likewise, but on a k-mesh and with its symmetry kept. That widened the gap by 0.03 eV.", "At each structure's end our DFT code searched for a lower electronic state, with the net spin free. The atoms were held in that search, so it can miss a state that is lower only once they have moved.", "At a charge of 0 the defect was also relaxed from the structure and spin that it has in DD-RSH-CAM, which gave no clearly lower state that it holds tightly. At a charge of −3 the defect was also relaxed from the structure and spin that it has in DD-RSH-CAM, which gave no clearly lower state that it holds tightly. At a charge of −2 the defect was also relaxed from the structure and spin that it has in DD-RSH-CAM, which gave no clearly lower state that it holds tightly. At a charge of −4 the defect was also relaxed from the structure and spin that it has in DD-RSH-CAM, which gave no clearly lower state that it holds tightly.", "It takes more than one electron at once (negative U), and there the charge 0 lies 0.12 eV higher. (−1/−2) lies 7.03 eV above the valence-band top and 0.79 eV below the conduction-band bottom.", "Counting from the valence-band top, the study from r²SCAN's energies, in HSE06's gap of 7.79 eV on r²SCAN's structure, has (+3/+2) at 0.08 eV; (+2/+1) at 3.48 eV; (+1/0) at 6.13 eV; (0/−1) at 6.33 eV; (−1/−2) at 6.82 eV.", "At a charge of +2, with four unpaired electrons and 92% of the atoms' spin on one Fe, it has 5 O at 2.00 to 2.31 Å. At a charge of +1, with three unpaired electrons and 95% of the atoms' spin on one Fe, it has 4 O at 2.11 Å. At a charge of −1, with three unpaired electrons and 93% of the atoms' spin on one Fe, it has 3 O at 2.07 to 2.43 Å and 2 Si at 2.21 to 2.48 Å, and one O atom has moved 1.3 Å away from it.", "The defect's own relaxation in HSE06 gained 2.51 eV at +4, 0.02 eV at +3, 0.02 eV at +2, 0.01 eV at +1, 0.03 eV at 0, 0.02 eV at −1, 0.04 eV at −2, 0.05 eV at −3 and 0.05 eV at −4.", "At a charge of +2 the defect can capture an electron from the conduction-band bottom, which frees 4.05 eV. The atoms then move, by 7.0 amu^½ Å in mass-weighted distance, and give 1.16 eV to phonons, so the emission peaks at 2.89 eV. Of that relaxation, 0.37 eV is the correction for the cell's size, mostly for the ions' polarisation beyond it. The motion and its forces are only those within the cell. Any error in HSE06's gap passes into these energies. So this capture's relaxation probably includes a step from one well to another, which one pair of parabolas doesn't describe, and no phonon energy, Huang–Rhys factor, barrier or width is given. This isn't the light of a transition within Fe's own d or f shells, which wasn't calculated. This hybrid's light, as it's calculated here, wasn't checked against measurement.", "At a charge of −4 at least one starting structure didn't settle, or moved atoms too far out for this cell, and is left out. Where Fe has a partly filled d or f shell, its levels are less sure, since its starting structures and spins come from semilocal functionals, and a hybrid too can misplace such a shell. At a charge of −2 even the tetrahedra far from the defect turn, though they keep their bonds, so the energy there depends more than usual on the cell's size.", "HSE06 often makes so wide a gap too narrow, by a few tenths of an eV or, in the widest, by over 2 eV, so levels may lie further from one edge or both than is given, and one just inside the true gap may be missed."], "on DD-RSH-CAM": ["Our DFT code then relaxed the perfect cell and 13 of the defect's structures in DD-RSH-CAM, on the same lattice. The perfect cell's atoms moved by up to 0.10 Å, which gained 1.05 eV, and the defect's structures were given the same moves beforehand. The valence-band top and the gap of 10.96 eV are DD-RSH-CAM's by our DFT code for the crystal's own cell, whose atoms were relaxed likewise, but on a k-mesh and with its symmetry kept. That widened the gap by 0.13 eV. DD-RSH-CAM's share of exact exchange falls from 100% at short range to 42% at long range, which is the inverse of the crystal's electronic permittivity, and is half way between at 0.3 Å.", "At a charge of +4 the last holes include some on the host's atoms, up to 6.7 Å from the guest. Their level of 0.68 eV is hardly deeper, if at all, than that of a hole in the perfect crystal, which we estimate at 1.64 eV. So that charge isn't counted. Whether a charge more positive than +3 is stable isn't known.", "At each structure's end our DFT code searched for a lower electronic state, with the net spin free. The atoms were held in that search, so it can miss a state that is lower only once they have moved. At a charge of 0 the state that counts is that search's, with four unpaired electrons, and lies 0.80 eV below the state with two unpaired electrons from which the search began, which is part of its gain on relaxing. At a charge of −2 the state that counts is that search's, with four unpaired electrons, and lies 1.05 eV below the state with two unpaired electrons from which the search began, which is part of its gain on relaxing. At a charge of −3 the state that counts is that search's, with three unpaired electrons, and lies 1.10 eV below the state with one unpaired electron from which the search began, which is part of its gain on relaxing. At a charge of −4 the state that counts is that search's, with four unpaired electrons, and lies 2.05 eV below the state with no net spin from which the search began, which is part of its gain on relaxing.", "At a charge of 0 the defect was also relaxed from the structure and spin that it has in HSE06, which gave no clearly lower state that it holds tightly. At a charge of −2 the defect was also relaxed from the structure and spin that it has in HSE06, which gave no clearly lower state that it holds tightly.", "It takes more than one electron at once (negative U), and there the charge −1 lies 0.37 eV higher.", "Counting from the valence-band top, the study from r²SCAN's energies, in HSE06's gap of 7.8 eV, has (+3/+2) at 0.08 eV; (+2/+1) at 3.48 eV; (+1/0) at 6.13 eV; (0/−1) at 6.33 eV; (−1/−2) at 6.82 eV. That puts (+3/+2) 7.72 eV, (+2/+1) 4.31 eV, (+1/0) 1.66 eV, (0/−1) 1.46 eV and (−1/−2) 0.98 eV below HSE06's conduction-band bottom.", "At a charge of +2, with four unpaired electrons and 94% of the atoms' spin on one Fe, it has 6 O at 2.01 to 2.45 Å. At a charge of +3, with five unpaired electrons and 90% of the atoms' spin on one Fe, it has 6 O at 1.96 to 2.15 Å. At a charge of +1, with three unpaired electrons and 96% of the atoms' spin on one Fe, it has 4 O at 2.11 Å. At a charge of +4, with four unpaired electrons and 75% of the atoms' spin on one Fe, it has 6 O at 2.00 to 2.11 Å. At a charge of 0, with four unpaired electrons and 94% of the atoms' spin on one Fe, it has 4 O at 2.11 to 2.32 Å and 1 Si at 2.40 Å, and one O atom has moved 0.9 Å away from it.", "The defect's own relaxation in DD-RSH-CAM gained 1.32 eV at +4, 0.19 eV at +3, 0.11 eV at +2, 0.07 eV at +1, 1.09 eV at 0, 0.17 eV at −1, 1.86 eV at −2, 2.62 eV at −3 and 3.50 eV at −4.", "At a charge of +1 the defect can capture a hole from the valence-band top, which frees 6.85 eV. The atoms then move, by 7.5 amu^½ Å in mass-weighted distance, and give 1.17 eV to phonons, so the emission peaks at 5.68 eV. Of that relaxation, 0.42 eV is the correction for the cell's size, mostly for the ions' polarisation beyond it. The motion and its forces are only those within the cell. By the forces that set off that motion, the phonons' mean energy is 90 meV. That makes the band 0.76 eV wide at half its height in the cold, and 0.79 eV at 300 K. The two states' parabolas cross 6.9 eV up, which is the classical barrier to capture without light. Any error in DD-RSH-CAM's gap passes into these energies. Stiff modes rule the phonons' mean energy, and far softer ones the atoms' motion, so that Huang–Rhys factor can't be trusted. This isn't the light of a transition within Fe's own d or f shells, which wasn't calculated. This hybrid's light, as it's calculated here, wasn't checked against measurement.", "At a charge of −4 at least one starting structure didn't settle, or moved atoms too far out for this cell, and is left out. Where Fe has a partly filled d or f shell, its levels are less sure, since its starting structures and spins come from semilocal functionals, and a hybrid too can misplace such a shell. At a charge of −2 even the tetrahedra far from the defect turn, though they keep their bonds, so the energy there depends more than usual on the cell's size.", "In the study in r²SCAN, the last hole at a charge of +3 is bound hardly more deeply, if at all, than one that traps itself in the perfect crystal, which gains 0.68 eV with its self-interaction avoided. So it may belong or pass to the host, and that charge may not be stable. In our tests on oxides of Zn, Cd or main-group metals, DD-RSH-CAM's gap was usually wider than the measured one, in nine of them by 0.7 eV on average. So this gap may be too wide, and levels may lie nearer one edge or both than is given.", "The search can miss holes that are trapped on separate anions, and the hybrid was given a further start for them only where its notes say so, on one choice of atoms. So a state with several holes may lie lower than any here, by some tenths of an eV or more, which would move or add levels on the valence band's side.", "No charge more positive than +4 was calculated, though it may reach one, so a level may be missing, and the formation energy too high."]}, "run_times": ["HSE06 single point, with a search for lower states, in our DFT code (72 atoms): 12 s on one H200.", "HSE06 relaxation, with a search for lower states, in our DFT code (72 atoms): 12 s on one H200.", "HSE06 band edges of the host in our DFT code (9 atoms): 10 s on 16 vCPUs (AMD EPYC).", "HSE06 relaxation of the host's own cell in our DFT code (9 atoms): 19 s on 8 vCPUs (AMD EPYC).", "HSE06 band edges of the host in our DFT code (9 atoms): 29 s on 8 vCPUs (Intel Xeon).", "HSE06 relaxation, with a search for lower states, in our DFT code, 17 runs (72 to 73 atoms): 330 to 5,318 s each on 8 vCPUs (AMD EPYC, Intel Xeon).", "DD-RSH-CAM single point, with a search for lower states, in our DFT code (72 atoms): 22 s on one H200.", "DD-RSH-CAM relaxation, with a search for lower states, in our DFT code (72 atoms): 17 s on one H200.", "DD-RSH-CAM band edges of the host in our DFT code (9 atoms): 22 s on 16 vCPUs (AMD EPYC).", "DD-RSH-CAM relaxation of the host's own cell in our DFT code (9 atoms): 56 s on 8 vCPUs (AMD EPYC).", "DD-RSH-CAM band edges of the host in our DFT code (9 atoms): 30 s on 8 vCPUs (AMD EPYC).", "DD-RSH-CAM relaxation, with a search for lower states, in our DFT code, 15 runs (72 to 73 atoms): 1,599 to 23,573 s each on 8 vCPUs (AMD EPYC, Intel Xeon).", "HSE06 single point, with a search for lower states, in our DFT code (73 atoms): 359 s on 8 vCPUs (AMD EPYC).", "DD-RSH-CAM single point, with a search for lower states, in our DFT code (73 atoms): 2,224 s on 8 vCPUs (Intel Xeon).", "HSE06 single point of a reference in our DFT code (1 atoms): 72 s on 8 vCPUs (AMD EPYC).", "r²SCAN single point, with a search for lower states, in our DFT code, 7 runs (72 to 73 atoms): 33 to 225 s each on 8 vCPUs (AMD EPYC, Intel Xeon).", "r²SCAN single point of a reference in our DFT code (1 atoms): 8 s on 8 vCPUs (AMD EPYC)."]}